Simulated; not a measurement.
{"formula": "CaIrIn2Al2", "space_group": "Pmma", "property": "orbital make-up of the electronic states", "method": {"name": "r²SCAN, with Löwdin's projections of the states", "program": "our DFT code", "known_error": "In our tests on 61 crystals, our DFT code and VASP agreed within 0.05 eV on a centre and 1 point on a share nine times in ten, but another choice of orbitals often changes a share by 10 to 60% of itself, and typically moves a centre by 0.1 eV, or by 0.3 for an early metal's d and 0.7 for a metal's p."}, "notes": ["Our DFT code projects the states on free atoms' orbitals, made orthogonal by Löwdin's method, and our own script averages over energy, so counts and shares are approximate.", "A shell's centre is the mean energy of the middle 80% of its filled states, over all its element's atoms, and its marks are the means around their 10% and 90% points. Its count includes its share of the bonds, so a formally empty shell has one too.", "Energies are from the Fermi level, and states are counted down to −12 eV, or −17 for In 5s, In 5p and Al 3p. A shell may have gaps between its marks, so its centre is a mean and needn't be a level. Weight in a distant band can pull a mark far out, and the centre too.", "Densities of states are of both spins, and are converged to about 5%, except beside narrow peaks and in dips. Those at the Fermi level are averaged over about 0.1 eV, so beside a steep edge they take in its tail.", "The rest of the states lies in shells that aren't named, such as most elements' outer s, or in no orbital, as between the atoms. Most metals' empty p shells aren't projected on, so their neighbours' counts and shares take in part of that weight.", "The empty d shell of Ca is projected on for the shares, and not for the counts.", "The d shell of Ca is wide enough to take in part of the neighbours' states, so its weight at the Fermi level can be too high.", "These states are calculated without spin–orbit coupling, which would split In 5p and Ir 5d."], "values": {"filled_shells": {"Ir 5d": {"electrons_per_atom": 8.2, "centre_eV": -3.18, "lower_mark_eV": -5.0, "upper_mark_eV": -1.4}, "In 5s": {"electrons_per_atom": 1.1, "centre_eV": -5.76, "lower_mark_eV": -8.7, "upper_mark_eV": -2.2}, "In 5p": {"electrons_per_atom": 2.4, "centre_eV": -2.78, "lower_mark_eV": -6.9, "upper_mark_eV": -0.5}, "Al 3p": {"electrons_per_atom": 2.2, "centre_eV": -3.81, "lower_mark_eV": -7.9, "upper_mark_eV": -0.7}}, "states_at_the_fermi_level_per_eV_per_atom": 0.2, "mean_states_per_eV_per_atom_in_ranges_from_the_fermi_level": {"−1.5 to 0 eV": 0.46, "−0.3 to 0 eV": 0.26, "0 to 0.3 eV": 0.17, "0 to 1.5 eV": 0.2}, "shares_at_the_fermi_level_percent": {"In 5p": 36, "Al 3p": 22, "Ir 5d": 15, "Ca 3d": 15, "In 5s": 3, "the rest": 9}, "states_at_the_fermi_level_per_eV_per_atom_of_its_element": {"Ca 3d": 0.18, "Ir 5d": 0.18, "In 5s": 0.018, "In 5p": 0.21, "Al 3p": 0.13}}, "structure": {"cell": {"a": 8.327, "b": 4.146, "c": 7.17}, "sites": [["Ca", "2e", 0.25, 0, 0.3947], ["Ir", "2e", 0.25, 0, 0.8368], ["In", "4j", 0.0501, 0.5, 0.6997], ["Al", "2a", 0, 0, 0], ["Al", "2f", 0.25, 0.5, 0.0469]], "relaxed_in": "r²SCAN", "starting_structure": "a calculated one from the Open Quantum Materials Database"}, "ground_state": {"method": "r²SCAN", "program": "our DFT code", "energy_above_hull_meV_per_atom": 115, "magnetic_order": "none"}, "notes_on_the_results": {"notes": ["Within 1.5 eV of the Fermi level the density of states, per eV and atom and averaged over about 0.1 eV, is highest (0.69) at +1.45 eV. Within 1.5 eV of the Fermi level it is lowest (0.072) at +1.05 eV."]}, "run_times": {"this_property": ["Our DFT code, r²SCAN single point with density of states, 2 runs (12 atoms, 225 k-points, 1,152-point k-mesh for the density of states): 40 to 57 s each on 16 vCPUs (Intel Xeon).", "Of these, the runs added for the analysis of the shells (methods run: r²SCAN) used 15 vCPU-minutes.", "Of these, the runs added for the analysis of the Fermi level (methods run: r²SCAN) used 11 vCPU-minutes.", "A calculation may also rest on runs that weren't added for it."]}}